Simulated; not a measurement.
{"film": "amorphous In–Zn oxide (In:Zn = 1:1)", "defect": "an oxygen vacancy", "series": "Oxygen vacancies in amorphous In–Zn oxide (In:Zn = 1:1), from site to site", "method": "Plane-wave PAW DFT in our DFT code, at the one k-point (¼, ¼, ¼) and at the film's own fixed lattice. r²SCAN found the structures, with the middle of a smooth cutoff at 330 eV in the searches and then at 540 eV. HSE06, DD-PBE0 and HISS are single points at those structures, at 510 eV. DD-PBE0 has 1/ε∞ = 0.248 of exact exchange, by the film's calculated ε∞, and HISS is a double range-separated hybrid. An even number of electrons was relaxed without spin, and then tested for a lower magnetic state in r²SCAN, but in the hybrids only at saddles with a narrow gap. \"HSE06, relaxed\" is no single point, but has each structure converged again in HSE06. At each charge DFT relaxed starting structures about the site, and for a full shell that stayed there a learned potential proposed more. The lowest form at the site was taken, which needn't be the lowest in the cell. Where hops were searched, it then settled, step by step, into any lower minimum that it reaches with its electrons kept, either over less than 0.2 eV or, if that minimum is no hop away, by a way no higher than its lowest hop. Values are for the settled form unless they say otherwise. A vacancy lies at that O site of the perfect film which is left over when all O are matched to those by the least movement, so it can move while trapped electrons stay on some of the same metals. An ionised one often settles at another site, and its main level then includes that move. Annealing, which wasn't done, would let an ionised one find lower sites and the glass close up further about it, and so raise its levels. A formation energy has the Fermi level at the conduction edge, counts O from ½O₂ and H from ½H₂ at rest, and has Kumagai and Oba's correction for a charge's images. A level (q/q′) is the Fermi level at which those charges tie. Levels are counted from the same method's conduction edge in the perfect cell, with its atoms at rest, so a negative one is in the gap and a positive one in the band. That edge is at Γ, from a 2×2×2 mesh. Electrons that spread over more than a quarter of the atoms are the band's, and give no value. Atoms' shares and charges, lengths and harmonic wavenumbers are r²SCAN's. A free energy adds the ideal gas and three modes for each atom that comes or goes, and no other change in the film's vibrations or edges. To see whether the glass itself had relaxed, each full shell's form was undone, with any missing O put back in the best of up to 25 holes. A form one hop away wasn't, and may include such a gain. It's the end of one of the lowest few hops, and others may end lower. In, Ga and Zn count as bonded to O within 2.65, 2.35 and 2.5 Å, and to H within 2.45, 2.2 and 2.25. A bond to O is broken or made if it passes that by 0.15 Å on both sides. Coordinates are in Å from the O, the vacant site, the H or the middle of two H.", "film's_making": "The film is modelled by 7 cubic, periodic and stoichiometric cells of 162 atoms, with no surface and no hydrogen of their own. A learned potential cooled each from a melt, at 10 K/ps from 1,900 to 700 K, at no pressure. 5 more of this film's cells were dropped for beginning to crystallise. r²SCAN relaxed the cells to zero pressure, though a cube keeps a shear stress of about 1 GPa, and aged them: it put a vacancy (neutral, and +2) or a proton at each O, or a hydride beside each metal atom, relaxed, undid that and relaxed again, and kept any form that was over 0.04 eV lower with no O–O or metal–metal bond. A wider search can still find lower ones. A sputtered or ALD film isn't made so, and its structure may differ.", "known_errors": "At 34 sites r²SCAN's search was repeated with twice the effort and another seed. Of their 60 forms, 49 kept their energy within 0.05 eV. Seven came out lower, by up to 0.4 eV (about 30% of r²SCAN's gap), and four higher, by up to 0.75. Forms in five compositions were relaxed again in cells eight times as large, in r²SCAN at the lower cutoff and with no new search. Some bare vacancies then gave their electrons to the band, and fell by 0.4 to 1.5 eV (30% of r²SCAN's gap or more), so the small cell can hold forms that a film wouldn't. They were all three neutral ones whose filled level lay within 0.3 eV of the conduction edge, three of 13 from there to 0.7, and seven of nine at +1 within 0.6, but none of 13 deeper forms. With electrons kept at the defect, 39 levels moved by 0.05 eV (root mean square; 4% of that gap), and 81 formation energies by 0.06, but 20 others, in which more than five atoms move over 0.5 Å, by 0.18 (15%). At the same structures, 16 r²SCAN levels differed in VASP by 0.04 eV, and 40 formation energies by 0.07 (root mean squares; 3 and 5% of the gap). From each method's conduction edge, 29 levels lay on average 0.57 eV higher in r²SCAN than in the RPA with G₀W₀'s edge, and 0.40 higher in HSE06 (19 and 14% of G₀W₀'s gap). DD-PBE0's and HISS's differed from the RPA's by 2 and 5% of it (root mean squares), though their gaps are 17% wider. Where the ionised vacancy barely stays at its site, how far it settles depends on the search. ", "lab_check": "We found no measured thermodynamic level or formation energy of this defect in an amorphous film, so those and their trends with composition are unchecked. In crystalline ZnO, each method makes the vacancy deep, with no stable +1 charge, as is observed. Its filled level's depth there was 32% (1.0 eV) less than its absorption peak's energy in HSE06, which misses our bar of 0.8 eV, and 9 to 11% less in DD-PBE0 and HISS. With no bar set, 53 neutral vacancies' filled levels in amorphous InGaZnO₄ were compared with the mean optical depths of states in two sorts of transistor, which were put down to vacancies only by comparison with DFT. On average HSE06's were 17 and 31% too shallow, DD-PBE0's 36 and 13% too deep, and HISS's within 15%. HSE06's gap of amorphous InGaZnO₄ is 21% under measured ones, and DD-PBE0's and HISS's are 8 to 9% over.", "cell": {"atoms": "In36 Zn36 O90", "side_Å": 12.79, "film's_density_g/cm³": 6.32}, "site": "cell 5, site 97 (In2Zn2), an O that was chosen at random, apart from its cell's others", "that_O_in_the_perfect_film": {"its_metals_(and_how_many_O_each_has)": "Zn at 1.96 Å (4 O), In at 2.09 Å (4 O), In at 2.14 Å (6 O), Zn at 2.22 Å (5 O)", "Bader_charge_e": -1.29, "electron's_potential_energy_over_the_mean_at_O_eV": 0.11, "atoms_within_3.5_Å_xyz": "O 0.00 0.00 0.00; Zn -1.07 0.03 -1.63; In 1.11 -1.61 0.75; In -0.55 1.57 1.35; Zn 1.27 1.33 -1.24; O 1.33 2.44 0.34; O -1.83 2.24 -0.19; O 2.37 -0.14 -1.74; O -2.24 0.29 1.90; O 2.67 -0.36 1.24; O -2.22 -2.02 -0.06; O -0.19 1.66 -2.58; O 1.11 -2.80 -0.95; O -0.53 -1.47 -2.84; O 0.84 1.24 3.05"}, "cell's_gap_eV": {"r²SCAN": 0.99, "HSE06": 2.07, "DD-PBE0": 2.74, "HISS": 2.95, "HSE06, relaxed": 2.12}, "calculated_static_permittivity_in_the_correction": 14.6, "charges": [{"charge": "+2", "starting_structures": "29, of which 3 went to another place or bonding", "film's_change": {"furthest_move": "O by 1.03 Å", "move_over_0.5_Å": "4 O, 2 In and 1 Zn", "bonds_broken": "6 In–O and 2 Zn–O", "bonds_made": "6 In–O and 3 Zn–O"}, "atoms_within_3.5_Å_xyz": "Zn -1.20 0.19 -1.70; In -0.57 1.62 1.60; O -1.94 1.32 -0.09; Zn 1.38 1.60 -1.40; O 1.15 2.28 0.38; O -2.12 -1.87 -0.01; O 2.33 -0.03 -1.73; O 2.63 -0.33 1.23; O 1.22 -2.65 -0.68; O -0.56 -1.45 -2.60; In 1.63 -2.11 1.43; O -0.25 1.72 -2.51; O -1.56 0.09 2.66", "formation_energy_eV": {"r²SCAN": 2.25, "HSE06": 2.45, "DD-PBE0": 3.06, "HISS": 3.69, "HSE06, relaxed": 2.55}, "of_which_the_images'_correction_in_r²SCAN_eV": 0.37, "a_lower_form_one_hop_away": {"hop": "the vacancy moves", "barrier_in_r²SCAN_eV": 0.22, "formation_energy_eV": {"r²SCAN": 1.69, "HSE06": 1.71, "DD-PBE0": 2.32, "HISS": 2.75, "HSE06, relaxed": 1.76}, "notes": ["This site's list of hops leaves it out, as its search keeps only one for each place and each highest saddle.", "As an exception, this one was undone too, in r²SCAN at the lower cutoff, which showed no gain of the film's own of over 0.05 eV."]}}, {"charge": "+1", "starting_structures": "3, of which 3 gave electrons to the conduction band", "no_form": "r²SCAN found none here, and the hybrids weren't tried."}, {"charge": "0", "starting_structures": "35, of which 7 gave electrons to the conduction band", "trapped_electrons": {"of_the_highest_filled_level": "In with 3 O has 23% (and gains 0.75 e), In with 5 O has 8% (and gains 0.25 e), Zn with 4 O has 4% (and gains 0.09 e)", "closest_of_those_metals": "In–In at 3.09 Å, against 3.63 in the perfect film"}, "film's_change": {"furthest_move": "In by 0.45 Å", "bonds_made": "1 Zn–O"}, "atoms_within_3.5_Å_xyz": "In 0.77 -1.30 0.70; In -0.51 1.44 1.36; Zn -1.18 0.22 -1.71; Zn 1.40 1.58 -1.43; O -1.79 1.95 -0.33; O 1.27 2.35 0.33; O 2.30 -0.09 -1.72; O 2.63 -0.38 1.26; O -2.24 0.27 1.92; O -2.24 -2.00 -0.05; O 1.05 -2.70 -0.89; O -0.20 1.70 -2.61; O -0.58 -1.37 -2.74; O 0.87 1.25 3.10", "trapped_electrons'_Kohn–Sham_level_eV": {"r²SCAN": -0.35, "HSE06": -0.86, "DD-PBE0": -1.49, "HISS": -1.3, "HSE06, relaxed": -1.0}, "formation_energy_eV": {"r²SCAN": 3.46, "HSE06": 3.22, "DD-PBE0": 3.25, "HISS": 3.76, "HSE06, relaxed": 3.22}}], "level_(+2/0)_from_the_conduction_edge_eV": {"r²SCAN": 0.6, "HSE06": 0.39, "DD-PBE0": 0.09, "HISS": 0.03, "HSE06, relaxed": 0.33}, "that_level_with_the_lower_forms_one_hop_away_eV": {"r²SCAN": 0.89, "HSE06": 0.76, "DD-PBE0": 0.46, "HISS": 0.5, "HSE06, relaxed": 0.73}, "stable_charge_at_the_conduction_edge,_before_any_hop": {"r²SCAN": "+2", "HSE06": "+2", "DD-PBE0": "+2", "HISS": "+2", "HSE06, relaxed": "+2"}, "those_methods_agree_on_it": true, "notes": ["At charge +2, the film doesn't go back once the defect is undone, but in r²SCAN stays 0.24 eV over where it began."], "note_on_the_runs": "A run of rough relaxations has up to four, with the time of all and the steps of the longest.", "run_times": ["rough r²SCAN relaxations of a search, in our DFT code, 36 runs (161 to 162 atoms): 44 to 612 s each on 8 vCPUs (AMD EPYC, Intel Xeon).", "relaxations with a learned potential, and not DFT, 2 runs (161 atoms): 6 to 7 s each on one shared H100.", "r²SCAN relaxation and single point, in our DFT code, 4 runs (161 to 162 atoms): 223 to 367 s each on 8 vCPUs (AMD EPYC).", "single points in HSE06, DD-PBE0, HISS, with the search for lower states, in our DFT code, 3 runs (161 to 162 atoms): 35 to 38 s each on one H200.", "HSE06 relaxation and single point, in our DFT code, 3 runs (161 to 162 atoms): 18 to 26 s each on one H200.", "the molecule O₂ in each method, in our DFT code (2 atoms): 44 s on one H200.", "r²SCAN force constants by finite differences, in our DFT code (162 atoms): 519 s on 8 vCPUs (Intel Xeon).", "r²SCAN saddle search and single point, in our DFT code (161 atoms): 745 s on 8 vCPUs (AMD EPYC).", "single points in HSE06, DD-PBE0, HISS, with the search for lower states, in our DFT code (161 atoms): 51 s on one H100.", "HSE06 relaxation and single point, in our DFT code (161 atoms): 26 s on one H100.", "rough r²SCAN relaxations of a search, in our DFT code, 7 runs (162 atoms): 204 to 1,225 s each on 4 vCPUs (AMD EPYC, Intel Xeon).", "r²SCAN relaxation and single point, in our DFT code (162 atoms): 14 s on one H200.", "single points in r²SCAN, HSE06, DD-PBE0, HISS, with the search for lower states, in our DFT code (162 atoms): 119 s on one H200.", "single points in HSE06, with the search for lower states, in our DFT code (162 atoms): 34 s on one H200."]}